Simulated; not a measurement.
{"what": "The passage of one NH₃ molecule from the gas through monolayer h-BN with a triangular nine-atom hole (six B and three N) whose 9 rim atoms each carry one H.", "series": ["Gases through monolayer h-BN with a triangular nine-atom hole (six B and three N) whose 9 rim atoms each carry one H (the gas changes)", "NH₃ through openings in monolayer h-BN (the opening changes)"], "method": "Plane-wave PAW DFT in VASP 6.6.1, with Gaussian smearing of 0.01 eV, and a correction of the energy for the cell's dipole. Structures, and every value that names no other method, are from r²SCAN+rVV10 on Γ alone, at its own lattice constant. Structures, paths and vibrations are on quicker settings (450 eV, coarser grids and softer datasets), and the values under energies are single points at 500 eV. At each minimum and top the next lower total moment was tried too. So was the next higher, if the free guest and the empty sheet have that much, if moments were opposed, or if the gap for turning a spin was under 1.2 eV. Where a low-lying state had two or more unpaired electrons on separate atoms, one start with those opposed was tried as well. The values of HSE06+D3(BJ), rev-vdW-DF2, RPBE+D3(0) are single points at those structures, from r²SCAN+rVV10's lowest spin state and any of another total within 0.4 eV, and not their own minima or saddles. D3 is added by the library dftd3, with no three-body term. The periodic cell is neutral, with one guest, and the sheet free-standing, with no substrate or field. Spin is collinear, with no spin–orbit coupling. Energies are static, with no zero-point or thermal terms, except where they say so.", "search": "The learned potential PET-MAD-S 1.6 proposed the structures. It relaxed the gas from 36 random places and turns within the sheet, each at a fixed height and within 3.1 Å of the defect's middle, and from ten above it. From 2 of the lowest of those in which the gas and the sheet stayed whole, it pulled the gas out to both sides, which gave 2 whole ways through. r²SCAN+rVV10 followed the lowest from end to end, by our own optimiser: each image was relaxed across the path, with a spring to its proposed place, and the saddles of any highest humps were then converged with no spring. A saddle's order was tested only in the gas's own vibrations. Minima were relaxed in r²SCAN+rVV10 with every atom free and the cell fixed. No way was tried on which the gas comes out in pieces or changes atoms with the sheet, and reactions weren't searched for, so a lower route or minimum may exist.", "lab_check": "This kind missed four of its five marks against measurements, in r²SCAN+rVV10, one of them only for want of two rates. The barriers out of bilayer silica's cage for Ar, Kr and Xe are 1% under, 11% over and 22% over those that we infer from release temperatures on Ru (Zhong et al., Adv. Funct. Mater. 29, 1806583), so their rise from Ar to Xe is 57% too steep. Ten wells on graphene are 19% deeper in all than values scaled from graphite's, and neon's twice as deep. Three wells' heights are within 4%. Of twelve measured limits on rates through perfect sheets, ten are met, and for two we have no rate. We found no measured barrier for a known vacancy, boundary or hole, so those are unchecked.", "known_errors": "The search can miss a lower path or minimum. Eight random cases were searched again, harder and from another seed: seven gave the same within 2 meV, and one a top 16% higher. In cells 1.8 times as large, three cases on graphene and h-BN had tops and wells within 7%. The other functionals are at the main one's lattice constant, so part of their spread is strain. In graphene and h-BN, RPBE gains about 0.8 eV for each Å by which the sheet's bonds lengthen in all, which can be most of a low barrier, and rev-vdW-DF2 a third of that. On the chalcogenides that turns the relaxations' noise into up to 0.01 eV, or all of helium's well. ", "definitions": "Energies count from the free, relaxed gas and the empty sheet, unless they say otherwise. The path runs from above the sheet to below it. A height is that of the gas's centre of mass over the sheet's middle plane, as that lies about the opening. A well is a minimum in which the gas is whole, and none of its atoms lies within 1.2 times their covalent radii's sum of one of the sheet's. A minimum that fails that test counts as bonded, but for a noble gas's. The energy that is simply called the well's is that of the lowest before the path's first hump, or where the faces are alike, of any deeper one after its last, whose mirror image would come first. One within the opening is any between the first and last humps, and can lie outside the sheet. The contacts are the shortest, and the tightest for the atoms' covalent radii, and needn't be whole shells. An element's widening is the mean move, away from the gas and within the sheet's plane, of its atom that is nearest to the gas and any up to 0.3 Å further. A tilt is the angle of the line from its N to the mean of its H from the upward normal.", "empty_sheet": {"cell": "B42N45H9", "lattice_constant_A": 2.498, "faces_are_alike": true, "widest_straight_channel_radius_to_the_nuclei_A": 2.01, "buckling_A": 2.07, "cell_moment_muB": 0, "gap_between_the_cells_levels_at_Γ_eV": {"r²SCAN+rVV10": 4.73, "HSE06+D3(BJ)": 5.16}, "about": "This is the lowest form that was found from starts near the plain cut. One whose atoms have hopped to other sites could be lower.", "largest_move_as_the_opening_relaxed_A": 2.0}, "free_gas": {"bonds_A": ["N–H 1.015", "N–H 1.015", "N–H 1.015"], "moment_muB": 0}, "outcome": "In r²SCAN+rVV10 the top lies under the free gas, so it's a barrier only to a molecule that has settled in a well.", "energies": {"top_over_the_free_gas_eV": {"r²SCAN+rVV10": -0.234, "HSE06+D3(BJ)": -0.184, "rev-vdW-DF2": -0.186, "RPBE+D3(0)": -0.24}, "well_over_the_free_gas_eV": {"r²SCAN+rVV10": -0.43, "HSE06+D3(BJ)": -0.44, "rev-vdW-DF2": -0.41, "RPBE+D3(0)": -0.42}, "top_over_the_well_eV": {"r²SCAN+rVV10": 0.2, "HSE06+D3(BJ)": 0.252, "rev-vdW-DF2": 0.22, "RPBE+D3(0)": 0.182}}, "agreement": {"top_over_the_free_gas": "The 4 functionals span 0.056 eV (24% of r²SCAN+rVV10's value), and agree on the sign.", "well_over_the_free_gas": "The 4 functionals span 0.030 eV (7% of r²SCAN+rVV10's value), and agree on the sign.", "note": "At the top the sheet's bonds are 0.08 Å longer in all than when it is empty. By a fit across our cases, that alone lowers RPBE+D3(0)'s value by about 0.1 eV, as the sheet isn't at its own lattice constant, so the spread here isn't that of the fully relaxed methods."}, "the_gas's_vibrations_per_cm": {"about": "Harmonic, with the sheet held still, and negative where imaginary. Those under about 100 are within the noise.", "free": [1038, 1662, 1664, 3454, 3580, 3582], "at_the_top": [95, 126, 155, 209, 327, 1098, 1644, 1657, 3427, 3549, 3559], "along_the_path": -133}, "what_zero_point_energy_would_add_to_the_top_eV": 0.054, "well_before_the_top": {"height_A": 1.54, "from_the_axis_A": 0.67, "tilt_degrees": 53, "own_bonds_A": ["N–H 1.020", "N–H 1.018", "N–H 1.018"], "closest_contacts_A": ["N to H 2.37", "H to N 2.52", "H to H 2.36", "N to H 2.77"], "bader_charge_e": 0.01, "largest_move_of_a_sheet_atom_A": 0.23, "cell_moment_muB": 0, "gap_between_the_cells_levels_at_Γ_eV": {"r²SCAN+rVV10": 4.76, "HSE06+D3(BJ)": 5.26}}, "top_of_the_path": {"height_A": -0.24, "from_the_axis_A": 0.27, "tilt_degrees": 60, "own_bonds_A": ["N–H 1.018", "N–H 1.015", "N–H 1.017"], "closest_contacts_A": ["N to H 2.13", "N to H 2.37", "H to H 2.02"], "bader_charge_e": 0.02, "widening_A": {"H": 0.05}, "largest_move_of_a_sheet_atom_A": 0.38, "cell_moment_muB": 0, "gap_between_the_cells_levels_at_Γ_eV": {"r²SCAN+rVV10": 4.69, "HSE06+D3(BJ)": 5.22}, "energy_of_deforming_the_sheet_alone_eV": 0.06}, "path": {"about": "In r²SCAN+rVV10 on the quicker settings, with the smearing's entropy. Here energies count from the first image, in which the gas is already near the sheet, at about -0.20 eV from the free gas. The images include the saddles that were climbed. The others are only roughly relaxed, on springs, and can lie a few per cent over those. Of two humps that mirror each other only one was climbed.", "images_height_A": [4.12, 3.34, 2.79, 2.31, 1.97, 1.59, 1.66, 1.44, 1.02, 0.48, 0.68, -0.24, 0.01, -0.57, -1.01, -1.65, -2.0, -2.33, -2.76, -3.33, -4.12], "images_eV": [0.0, -0.1, -0.18, -0.2, -0.2, -0.23, -0.22, -0.22, -0.15, -0.14, -0.13, -0.04, -0.07, -0.14, -0.16, -0.23, -0.2, -0.2, -0.18, -0.11, 0.0], "images_tilt_degrees": [10, 8, 24, 36, 45, 53, 56, 49, 55, 55, 45, 60, 131, 128, 136, 128, 138, 141, 150, 170, 171], "saddles": [{"height_A": -0.24, "eV": -0.04}]}, "structures": {"about": "Cartesian positions in Å, from r²SCAN+rVV10, of the guest and then of 30 of the sheet's atoms about its way.", "cell": [[14.99, 8.654, 0.0], [-14.99, 8.654, 0.0], [0.0, 0.0, 14.0]], "empty": ["B 3.84 -0.76 -0.88", "N 3.90 0.67 -1.01", "N -2.50 2.95 -0.01", "B -1.25 3.63 0.02", "N 0.00 2.94 0.02", "B 1.25 3.63 0.01", "N 2.50 2.95 0.03", "N -3.78 -3.62 0.42", "B -1.25 -5.03 0.27", "B -2.56 -2.91 0.72", "N -1.32 -3.64 0.64", "B 1.25 -5.03 -0.27", "N 1.32 -3.64 -0.65", "B 2.55 -2.91 -0.72", "N 3.78 -3.62 -0.43", "N 2.63 -1.51 -1.04", "N -5.05 -1.46 0.51", "B -3.84 -0.76 0.88", "N -2.63 -1.51 1.04", "B -5.04 1.44 0.58", "N -3.91 0.66 1.02", "H -0.46 -3.17 0.88", "H -1.78 -1.03 1.28", "H -3.10 1.16 1.38", "H -2.51 1.96 -0.18", "H 0.00 1.93 0.02", "H 2.51 1.96 0.20", "H 3.10 1.16 -1.37", "H 1.78 -1.02 -1.28", "H 0.46 -3.17 -0.88"], "well_before_the_top": ["N 0.52 -0.35 1.48", "H 1.36 -0.69 1.01", "H 0.74 0.58 1.83", "H 0.41 -0.93 2.31", "B 3.84 -0.76 -0.85", "N 3.90 0.67 -0.98", "N -2.50 2.95 -0.08", "B -1.25 3.63 -0.02", "N -0.01 2.93 0.00", "B 1.24 3.63 0.01", "N 2.49 2.95 0.06", "N -3.78 -3.61 0.42", "B -1.25 -5.03 0.25", "B -2.55 -2.90 0.66", "N -1.32 -3.63 0.59", "B 1.25 -5.04 -0.29", "N 1.32 -3.65 -0.67", "B 2.55 -2.92 -0.72", "N 3.78 -3.62 -0.42", "N 2.62 -1.51 -1.00", "N -5.04 -1.46 0.51", "B -3.82 -0.76 0.82", "N -2.60 -1.49 0.93", "B -5.03 1.44 0.55", "N -3.89 0.67 0.96", "H -0.46 -3.15 0.79", "H -1.72 -0.99 1.06", "H -3.07 1.16 1.28", "H -2.51 1.96 -0.26", "H -0.02 1.92 -0.01", "H 2.50 1.95 0.20", "H 3.10 1.16 -1.34", "H 1.78 -1.03 -1.28", "H 0.46 -3.18 -0.91"], "top_of_the_path": ["N -0.11 -0.18 -0.30", "H 0.55 -0.61 0.33", "H -0.92 0.09 0.26", "H -0.46 -0.92 -0.91", "B 3.86 -0.77 -0.94", "N 3.93 0.65 -1.12", "N -2.50 2.95 -0.07", "B -1.25 3.64 -0.10", "N 0.00 2.95 -0.23", "B 1.24 3.65 -0.19", "N 2.49 2.96 -0.19", "N -3.80 -3.62 0.49", "B -1.26 -5.03 0.35", "B -2.58 -2.93 0.85", "N -1.34 -3.64 0.76", "B 1.26 -5.02 -0.20", "N 1.33 -3.63 -0.58", "B 2.56 -2.91 -0.71", "N 3.79 -3.61 -0.40", "N 2.65 -1.53 -1.09", "N -5.06 -1.47 0.57", "B -3.86 -0.77 0.99", "N -2.68 -1.55 1.24", "B -5.04 1.43 0.61", "N -3.91 0.66 1.06", "H -0.48 -3.18 1.00", "H -1.86 -1.10 1.60", "H -3.10 1.17 1.41", "H -2.52 1.96 -0.26", "H 0.01 1.95 -0.36", "H 2.47 1.96 -0.06", "H 3.14 1.12 -1.51", "H 1.82 -1.03 -1.38", "H 0.46 -3.17 -0.81"]}, "run_times": ["r²SCAN+rVV10 relaxations of the perfect sheet's unit in VASP, at eight lattice constants (2 atoms): 412 s on 8 vCPUs (AMD EPYC).", "starting structures, relaxed by the learned potential PET-MAD-S 1.6, 2 runs (96 atoms): 79 to 372 s each on 4 vCPUs (AMD EPYC, Intel Xeon).", "r²SCAN+rVV10 relaxation in VASP, with any trials of other spin states, 9 runs (96 to 100 atoms): 379 to 5,941 s each on 16 vCPUs (AMD EPYC, Intel Xeon).", "r²SCAN+rVV10 relaxation in VASP, with any trials of other spin states (4 atoms): 164 s on 8 vCPUs (AMD EPYC).", "a search for resting places and paths, by the learned potential PET-MAD-S 1.6 (100 atoms): 1,696 s on 8 vCPUs (Intel Xeon).", "r²SCAN+rVV10 relaxation of one image across its path, in VASP, 23 runs (100 atoms): 264 to 1,019 s each on 16 vCPUs (AMD EPYC, Intel Xeon).", "r²SCAN+rVV10 search for a saddle in VASP, with the guest's vibrations and any trials of other spin states there (100 atoms): 8,792 s on 16 vCPUs (AMD EPYC).", "single points in VASP, with any trials of other spin states, by r²SCAN+rVV10, rev-vdW-DF2, RPBE+D3(0), 3 runs (96 to 100 atoms): 693 to 1,232 s each on 16 vCPUs (Intel Xeon).", "single points in VASP, with any trials of other spin states, by r²SCAN+rVV10, HSE06+D3(BJ), 3 runs (96 to 100 atoms): 412 to 663 s each on 32 vCPUs (AMD EPYC, Intel Xeon).", "single points in VASP, with any trials of other spin states, by r²SCAN+rVV10 (96 atoms): 344 s on 16 vCPUs (AMD EPYC).", "the guest's vibrations by finite differences, in r²SCAN+rVV10, in VASP (4 atoms): 1,007 s on 8 vCPUs (AMD EPYC).", "single points in VASP, with any trials of other spin states, by r²SCAN+rVV10, rev-vdW-DF2, RPBE+D3(0) (4 atoms): 209 s on 8 vCPUs (AMD EPYC).", "single points in VASP, with any trials of other spin states, by r²SCAN+rVV10, HSE06+D3(BJ) (4 atoms): 145 s on 8 vCPUs (AMD EPYC).", "single points in VASP, with any trials of other spin states, by r²SCAN+rVV10 (4 atoms): 69 s on 8 vCPUs (AMD EPYC)."]}